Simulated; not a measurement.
{"formula": "Rb4BiPa3O12", "space_group": "Im-3m", "property": "refractive index and optical absorption", "method": {"name": "r²SCAN with spin–orbit coupling, by independent particles, with the shift that would give HSE06's gap without the coupling, and without excitons, local fields or phonons", "program": "dft", "known_error": "In our tests it missed 15 measured gaps of compounds of Tl, Pb or Bi by 0.4 eV on average, mostly too low, and eight refractive indices were 4% too high."}, "notes": ["Each transition is smeared by 0.1 eV, which limits how well an onset is placed.", "r²SCAN misplaces the f levels of Pa, so the transitions from or to them are unreliable.", "The remaining notes are on the crystal's structure and ground state.", "Few compounds of Pa have been made, so a missing competing phase is likelier than usual.", "Where empty 5f levels set the gap, that in r²SCAN can be far narrower than a hybrid functional's, and we haven't tested it against measurement.", "With spin–orbit coupling a gap in r²SCAN is usually too narrow, so it needn't be nearer the real one than the gap without."], "caution": "Some of these results are doubtful; see the notes after them.", "values": {"refractive_index_at_long_wavelengths": 2.07, "electronic_permittivity": 4.28, "refractive_index_at_589_nm": 2.16, "abbe_number": null, "onset_of_direct_absorption_at_1_per_μm_eV": 2.91, "onset_above_band_gap_eV": 0.43, "onset_of_direct_absorption_at_10_per_μm_eV": 3.32, "direct_absorption_at_589_nm_per_μm": 0, "efficiency_of_an_ideal_solar_cell_0.5_μm_thick_by_direct_absorption_percent": 5.7}, "structure": {"cell": {"a": 8.681}, "sites": [["Rb", "8c", 0.25, 0.25, 0.25], ["Bi", "2a", 0, 0, 0], ["Pa", "6b", 0, 0.5, 0.5], ["O", "12d", 0.25, 0, 0.5], ["O", "12e", 0.2471, 0, 0]], "relaxed_in": "r²SCAN", "starting_structure": "a calculated one from the Alexandria database"}, "ground_state": {"method": "r²SCAN", "program": "dft", "energy_above_hull_meV_per_atom": 5, "magnetic_order": "none"}, "notes_on_the_results": {"notes": ["Every transition is moved up by 0.96 eV, which without the coupling would make the least direct gap 2.85 eV, as in HSE06. The coupling narrows r²SCAN's least direct gap by 0.29 eV, to 1.60 eV, which the shift makes 2.56 eV. It narrows r²SCAN's band gap by 0.37 eV, and the same change turns the 2.85 eV in HSE06 into 2.48 eV. The calculated cell is nearly 4 copies of a smaller one, whose bands it folds together, so the least direct gap here may be an indirect gap of that smaller cell.", "Direct absorption that is under 1 per μm, but can still matter in a thick piece, begins at the least direct gap of 2.56 eV.", "Up to 10 eV, the mean ε₂, smoothed by 0.1 eV, has peaks of 2.1 at 3.7 eV, 4.3 at 7.0 eV and 3.8 at 9.6 eV.", "The index rises by 0.0927 from 656 to 486 nm, for an Abbe number of 12.5, which doesn't count, since the crystal absorbs at or near those wavelengths.", "Sunlight (AM1.5G) offers 6.5 mA/cm² above the band gap of 2.48 eV, of which a film 500 nm thick on a mirror, with no reflection at its front, absorbs 2.9 by direct transitions. With only the radiative loss of a perfect absorber with that gap, a film's efficiency would be 5.7%.", "Without the coupling, by the same functional and shift, absorption would reach 1 per μm at 3.21 eV, which is 0.36 eV above its band gap of 2.85 eV; the index at 589 nm would be 2.14; the Abbe number would be 16.3; a film's efficiency would be 3.5%."]}, "run_times": {"this_property": ["HSE06 single point with band energies (20 atoms, 3×3×3 k-mesh, bands at 3 k-points): 49 s on 16 vCPUs (AMD EPYC).", "r²SCAN+SOC single point with band energies (20 atoms, 3×3×3 k-mesh, with a search for the band edges over many further k-points): 6 s on 16 vCPUs (AMD EPYC).", "r²SCAN+SOC single point with independent-particle optics (20 atoms, 4×4×4 k-mesh, 24×24×24 k-mesh for the optics, 206 empty bands): 44 min on 32 vCPUs (AMD EPYC).", "r²SCAN single point with independent-particle optics (20 atoms, 4×4×4 k-mesh, 24×24×24 k-mesh for the optics, 184 bands): 87 s on 16 vCPUs (AMD EPYC).", "r²SCAN single point with independent-particle optics (20 atoms, 4×4×4 k-mesh, 184 bands, k·p interpolation between the k-points): 55 s on 4 vCPUs (Intel Xeon).", "Together these used 24 vCPU-hours."]}}